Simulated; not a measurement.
{"formula": "Cu2Co3MnO8", "space_group": "P2_13", "property": "magnetic ground state among collinear orders", "method": {"name": "r²SCAN+U (U = 3 eV on Cu, 2.3 eV on Co and 1.7 eV on Mn)", "program": "dft", "known_error": "On oxides and halides with a U in our tests, it told rightly whether a magnet has a net moment or is an antiferromagnet in 158 of 184, missed measured ordered moments by 0.3 μB on average, and gave an order to 10 of 11 that really have none. Its competing phases and elements may have used any of our builds. Put on one zero, their energies agreed within 0.13 meV per atom in nine of ten, but about one magnetic run in fifty ended in another state."}, "notes": ["The moments are spins alone, and a site's is that within a sphere whose radius is about 0.4 of its atom's shortest bond.", "A label such as Cu2 counts that element's sites, in the structure's order.", "In our tests on ten oxides and oxychlorides of divalent Cu, the gap in r²SCAN with a U missed measured ones by 0.4 eV on average, and was from 1.0 too narrow to 0.4 too wide.", "Where Cu is beyond divalent, the gap and the moments can be false: r²SCAN with a U gave both to LaCuO₃, whose films are paramagnetic metals (Wang et al., arXiv:2504.07369, 2025).", "With a U, an order of the d orbitals can distort a crystal far more than it really does."], "caution": "Some of these results are doubtful; see the notes after them.", "values": {"magnetic_order": "ferrimagnetic", "kind_of_order_is_decided_in_this_method": true, "net_moment_μB_per_formula_unit": 2.0, "magnetisation_T": 0.17, "site_moments_μB": {"Cu2": -0.6, "Cu1": -0.16, "Mn": 2.78, "O2": -0.12, "O3": -0.05, "O4": -0.04}, "list_of_orders": [{"order": "parallel spins on Mn with Cu2 opposed", "energy_meV_per_magnetic_atom": 0}, {"order": "spins opposed in 1/3 of the Mn–Mn pairs at 4.97 Å (0.6 μB on only half of the Cu)", "energy_meV_per_magnetic_atom": 9.4}, {"order": "spins opposed in half of the Mn–Mn pairs at 4.97 Å (0.6 μB on only half of the Cu)", "energy_meV_per_magnetic_atom": 12.2}, {"order": "spins opposed in 2/3 of the Mn–Mn pairs at 4.97 Å (0.6 μB on only half of the Cu)", "energy_meV_per_magnetic_atom": 15.3}]}, "structure": {"cell": {"a": 8.116}, "sites": [["Cu", "4a", 0.2528, 0.2528, 0.2528], ["Cu", "4a", 0.995, 0.995, 0.995], ["Co", "12b", 0.1212, 0.3758, 0.8742], ["Mn", "4a", 0.6258, 0.6258, 0.6258], ["O", "4a", 0.3921, 0.3921, 0.3921], ["O", "4a", 0.8617, 0.8617, 0.8617], ["O", "12b", 0.1086, 0.3868, 0.1098], ["O", "12b", 0.1373, 0.1382, 0.8572]], "relaxed_in": "r²SCAN+U (U = 3 eV on Cu, 2.3 eV on Co and 1.7 eV on Mn)", "starting_structure": "a guess, made by putting other elements into another crystal's structure, and relaxing or resizing it with learned potentials"}, "ground_state": {"method": "r²SCAN+U", "program": "dft", "energy_above_hull_meV_per_atom": 39}, "notes_on_the_results": {"notes": ["By their coarse meshes of k-points, the list's energies can be several meV off.", "The crystal's structure is within 0.1 Å of space group P4_332.", "The crystal's relaxation began in space group P4_332 with 56 atoms in the primitive cell, and didn't keep that symmetry.", "Spins are opposed in all of the Cu2–Mn pairs at 3.40 Å.", "This is the lowest state found from 11 collinear starts. The list's distances and energies, per magnetic atom, are from rougher runs with fewer k-points, on the structure relaxed from parallel spins. With the two compared states relaxed and with the full k-points, the best other state whose large spins aren't parallel lies 4.3 meV per magnetic atom higher. The list leaves out further states, from +24 up. The atoms that count as magnetic here are half of the Cu and all of the Mn.", "The best other state, which lay at +9.4 meV per magnetic atom in the rougher runs, has relaxed into a structure that differs from the ground state's by a strain of up to 2.8% and shifts of up to 0.11 Å. A start with parallel spins that is relaxed from there reaches no clearly lower form.", "The electrons with a U may settle in several states, and this is the lowest that a search found in this cell. The orbitals with a U have less symmetry than the starting structure, and the atoms were free to follow. A run that starts from free atoms' orbitals, with high parallel spins, ends instead in a metal. That lies 257 meV per atom above the lowest state that a search of the orbitals finds, with both on a starting guess that a learned potential had relaxed and DFT hadn't."]}}